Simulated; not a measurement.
{"subject": "A step of wet etching: the Si–Cl bond of SiH(SiH₃)₂–Cl, attacked in water by H₃O⁺ (hydrolysis), with 3 further water molecules", "context": "The cluster is a free molecule that stands for one site of silicon after a halogen's etch, with no lattice to hold it. The etchant is met in acid baths. Clusters and etchants are crossed systematically, so this needn't be a workable etch, and one step's rate isn't a film's etch rate.", "cluster_smiles": "[SiH3][SiH:1]([SiH3])[Cl:2]", "etchant_smiles": "[OH3+:3]", "numbered_atoms": "1 is the centre, 2 leaves it, and 3 or an atom like it attacks. Protons on N, O, S and halogens are free to move, so the names are of the starting forms.", "total_charge": 1, "method": {"search": "A learned potential (OrbMol-v2), with a correction for the solvent that we fitted to DFT, searched at random for the complexes, intermediates and saddles, with protons passing directly or by way of the other molecules. It kept only paths on which the named etchant breaks the named bond, though a water may bind the centre too, and which leave the cluster's other bonds whole. So an attack by another of the molecules, on another bond or on a capping group may be faster. Most of that search ran on a quicker network that we taught to copy the potential, which then refined the lowest. All structures are closed shells, so no path by way of radicals, or of the solid's own electrons and holes, was searched.", "structures_and_vibrations": "B3LYP-D4 in PySCF, in a C-PCM continuum of water with SMD's radii (but at least 2 Å for metals), then converged the lowest candidates, followed each saddle downhill to both its ends by relaxations in short steps, and gave the vibrations, by differences of its forces. Its basis is def2-SVP on H to F, and def2-TZVP on heavier atoms without the main groups' f functions, with diffuse functions on N, chalcogens and halogens. Every structure, vibration and energy here is from DFT or beyond. ", "energies": "Final energies are single points by PySCF, in the def2-TZVPD basis with density fitting, in SMD's continuum of water at 25 °C, with SMD18's radii for Br and I and at least 2 Å for each metal. Elements past Kr have def2's scalar-relativistic core potentials, and there is no other relativity, no spin–orbit coupling and no counterpoise correction. The second continuum is C-PCM, with 1.2 times the van der Waals radii (1.32 Å for H, and at least 2.4 Å for metals) and no surface tensions. The values in a vacuum are on the same structures. There most ions with two or more negative charges don't bind their last electrons, which only the basis holds in. CCSD(T) is a composite estimate of its basis limit in a vacuum, with ωB97M-V's solvation energy added: Hartree–Fock in quadruple zeta, MP2's correlation extrapolated from triple and quadruple zeta (both by PySCF), and Psi4's DLPNO-CCSD(T) less its local MP2 in triple zeta, with its normal cut-offs, but for a tight one on pairs and looser ones on triples. The bases are jun-cc-pV(n+d)Z for H, B to F and Al to Cl, cc-pwCVnZ for the d block, and aug-cc-pwCVnZ less its highest diffuse shell for the heavier p block, with core potentials from Cu on. The d block's outer cores and the heavier p block's d shells are correlated, and other cores are frozen. On 14 small reactions of ours, the local approximation was 0.014 eV (0.6% of their mean size) from canonical CCSD(T) on average, and at most 0.04 eV (3%), and bound every complex a little too weakly.", "charges_and_bond_orders": "Charges, Wiberg's bond orders (both in intrinsic atomic orbitals) and frontier levels are ωB97M-V's in SMD. Atoms are numbered by their lines in that point's own structure, and angles are in degrees.", "free_energies": "A free energy adds to each method's energy the zero-point and thermal terms of a rigid rotor and harmonic oscillator, with Grimme's free-rotor entropy for soft modes, at 1 mol/L. Each state is the lowest arrangement that was found for it, with no symmetry number or entropy of conformers, so values are for one bond. Changes of conformer and of hydrogen bonds, the moves of protons away from an intermediate's centre or within the reactants' and products' complexes, and a metal's uptake of water are all taken to be fast.", "barriers_and_rates": "The barrier is the largest rise in free energy along the path, from the separate reactants, their complex, or any intermediate that is reached before that rise's top. B3LYP-D4, with estimated thermal terms, judges which minima off the path are so reached. But where such a minimum seemed deep enough to raise the barrier, and its way in lay within about 30 kJ/mol of that top, ωB97M-V at 25 °C settles it for all methods. Every method's barrier is along the path that is lowest by ωB97M-V, which needn't be its own lowest. Rates are Eyring's, with no tunnelling or recrossing. The continuum is that of pure water at 25 °C at every temperature, which is a rough stand-in for a hot or concentrated bath, and its own entropy is counted in the energy. Bringing molecules together costs a gas's entropy here, so a barrier from the separate reactants probably grows too fast with temperature, by roughly 15 kJ/mol in 100 K, and these rates give no reliable activation energy."}, "known_errors": "These calculations missed their check against measurements, in every method. On 31 measured rates of molecules in water, ωB97M-V's barriers are 13 kJ/mol (17%) off on average, which is over a hundredfold in rate. It orders 49 of 53 clearly different pairs of molecules' rates rightly, but its differences are about as far off as the measured ones are large. Against 19 etch rates of Si, Ge and their compounds, each taken as one site's barrier, it's 27 kJ/mol (30%) off, and orders only 16 of 21 clear pairs rightly, so it doesn't predict selectivities. Its 22 activation energies are 30 kJ/mol (51%) too low on average. No molecule tested an oxidation, fluoride's attack on Si, or any bond of Si or Ge but Si–O, and nothing tested HfO₂, ZrO₂, a low-k film or any III–V compound but AlN. H₃O⁺ has to stay beside the bond, and one of its own few waters attacks, so its barrier is probably higher than in a bath. Water's own path also runs in such a bath, so a barrier above water's doesn't mean that this etchant slows the step. In our own tests, three new searches in place of the one, with an earlier and less thorough way of following them up, moved 102 barriers by 4 kJ/mol (6%) on average, 13 of them by over 10, and by at most 26. Converging and vibrating the structures again in a triple-zeta basis on every atom moved 21 smaller cases' barriers by 1.2 kJ/mol (1.4%) on average, and by at most 4. The forces leave out the grid's response. Adding it, on a finer grid, moved 34 structures' free energies by 0.3 kJ/mol on average (0.4% of a typical barrier), and by at most 3.", "separate_reactants": {"about": "The zero of every level is the cluster alone at 1 mol/L, and the etchant together with its waters at 1 mol/L, each in the continuum.", "cluster": {"centre": "Si2", "centre's_charge": 0.42, "centre's_neighbours": [{"atoms": "Si2–Cl4", "group": "Cl, which leaves", "length_ang": 2.118, "bond_order": 0.83, "charge": -0.38, "hydrogen_bonds_accepted": 0}, {"atoms": "Si2–Si1", "group": "SiH₃", "length_ang": 2.347, "bond_order": 0.98, "charge": 0.41, "angle_from_the_leaving_atom": 107}, {"atoms": "Si2–Si3", "group": "SiH₃", "length_ang": 2.347, "bond_order": 0.98, "charge": 0.41, "angle_from_the_leaving_atom": 107}, {"atoms": "Si2–H8", "group": "H", "length_ang": 1.485, "bond_order": 0.93, "charge": -0.12, "angle_from_the_leaving_atom": 106}], "highest_filled_eV": -9.65, "lowest_empty_eV": 0.705}, "etchant_with_its_waters": {"molecules": "H₃O⁺ + 3 H₂O", "highest_filled_eV": -12.24, "imaginary_modes_counted_as_real_per_cm": ["30i"]}}, "mechanism": "direct: no adduct of the new group was found to lie on the path", "lowest_path_found": [{"point": "the reactants' complex", "molecules": "Si₃H₇Cl + H₃O⁺ + 3 H₂O", "free_energy_at_25_C_kJ_per_mol": {"ωB97M-V": 35.0, "PBE0-D3(BJ)": 35.0, "r²SCAN-D4": 36.7, "LC-ωPBE-D3(BJ)": 34.4, "CCSD(T)": 39.9, "ωB97M-V in C-PCM": 43.8}, "energy_without_thermal_terms_by_ωB97M-V_kJ_per_mol": -24.6, "centre": "Si2", "centre's_charge": 0.42, "centre's_neighbours": [{"atoms": "Si2–Cl4", "group": "Cl, which leaves", "length_ang": 2.139, "bond_order": 0.79, "charge": -0.4, "hydrogen_bonds_accepted": 0}, {"atoms": "Si2–Si1", "group": "SiH₃", "length_ang": 2.351, "bond_order": 0.97, "charge": 0.41, "angle_from_the_leaving_atom": 107}, {"atoms": "Si2–Si3", "group": "SiH₃", "length_ang": 2.348, "bond_order": 0.98, "charge": 0.4, "angle_from_the_leaving_atom": 103}, {"atoms": "Si2–H12", "group": "H", "length_ang": 1.479, "bond_order": 0.93, "charge": -0.12, "angle_from_the_leaving_atom": 103}], "imaginary_modes_counted_as_real_per_cm": ["78i"]}, {"point": "saddle 1", "what": "Between the two ends of its descents, Si2–O7 forms and Si2–Cl4 breaks.", "unstable_mode_per_cm": "88i", "that_mode_mostly_changes": ["Si2–Cl4"], "free_energy_at_25_C_kJ_per_mol": {"ωB97M-V": 99.3, "PBE0-D3(BJ)": 107.9, "r²SCAN-D4": 105.4, "LC-ωPBE-D3(BJ)": 109.1, "CCSD(T)": 113.1, "ωB97M-V in C-PCM": 110.9}, "energy_without_thermal_terms_by_ωB97M-V_kJ_per_mol": 25.4, "centre": "Si2", "centre's_charge": 0.52, "centre's_neighbours": [{"atoms": "Si2–Cl4", "group": "Cl, which leaves", "length_ang": 2.919, "bond_order": 0.18, "charge": -0.69, "hydrogen_bonds_accepted": 1}, {"atoms": "Si2–Si1", "group": "SiH₃", "length_ang": 2.347, "bond_order": 0.98, "charge": 0.44, "angle_from_the_leaving_atom": 75}, {"atoms": "Si2–Si3", "group": "SiH₃", "length_ang": 2.346, "bond_order": 0.98, "charge": 0.43, "angle_from_the_leaving_atom": 75}, {"atoms": "Si2–O7", "group": "OH₂", "length_ang": 1.889, "bond_order": 0.45, "charge": -0.66, "hydrogen_bonds_accepted": 0, "angle_from_the_leaving_atom": 153}, {"atoms": "Si2–H12", "group": "H", "length_ang": 1.488, "bond_order": 0.95, "charge": -0.11, "angle_from_the_leaving_atom": 108}]}, {"point": "the products' complex", "molecules": "Si₃H₈O + Cl⁻ + 2 H₃O⁺ + H₂O", "energy_without_thermal_terms_by_ωB97M-V_kJ_per_mol": -9.6, "centre": "Si2", "centre's_charge": 0.66, "centre's_neighbours": [{"atoms": "Si2–Cl4", "group": "Cl, which leaves", "length_ang": 3.973, "bond_order": 0, "charge": -0.69, "hydrogen_bonds_accepted": 2}, {"atoms": "Si2–Si1", "group": "SiH₃", "length_ang": 2.355, "bond_order": 0.97, "charge": 0.36}, {"atoms": "Si2–Si3", "group": "SiH₃", "length_ang": 2.352, "bond_order": 0.98, "charge": 0.37}, {"atoms": "Si2–O8", "group": "OH", "length_ang": 1.695, "bond_order": 0.7, "charge": -0.84, "hydrogen_bonds_accepted": 1}, {"atoms": "Si2–H12", "group": "H", "length_ang": 1.487, "bond_order": 0.92, "charge": -0.14}]}], "barrier": {"range_over_the_methods_kJ_per_mol": 13.8, "that_range_as_percent_of_ωB97M-V's_barrier": 14, "by_ωB97M-V_it_runs": "from the separate reactants to saddle 1", "its_parts_by_ωB97M-V_kJ_per_mol": {"energy_in_a_vacuum": 91.8, "the_continuum": -66.4, "zero_point_energy": 15.2, "thermal_enthalpy": -4.4, "minus_T_times_entropy": 63.2}, "the_same_rise_by_the_structures'_B3LYP-D4_kJ_per_mol": 113.3}, "rates": [{"celsius": 25, "barrier_by_ωB97M-V_kJ_per_mol": 99.3, "log10_of_the_rate_per_second_with_1_mol_per_L_of_etchant": {"ωB97M-V": -4.6, "PBE0-D3(BJ)": -6.1, "r²SCAN-D4": -5.7, "LC-ωPBE-D3(BJ)": -6.3, "CCSD(T)": -7.0, "ωB97M-V in C-PCM": -6.6}, "log10_of_the_dilute_rate_constant_from_the_separate_reactants_by_ωB97M-V_L_per_mol_s": -4.6}, {"celsius": 80, "barrier_by_ωB97M-V_kJ_per_mol": 110.5, "log10_of_the_rate_per_second_with_1_mol_per_L_of_etchant": {"ωB97M-V": -3.5, "PBE0-D3(BJ)": -4.7, "r²SCAN-D4": -4.4, "LC-ωPBE-D3(BJ)": -4.9, "CCSD(T)": -5.5, "ωB97M-V in C-PCM": -5.2}}, {"celsius": 160, "barrier_by_ωB97M-V_kJ_per_mol": 126.6, "log10_of_the_rate_per_second_with_1_mol_per_L_of_etchant": {"ωB97M-V": -2.3, "PBE0-D3(BJ)": -3.3, "r²SCAN-D4": -3.0, "LC-ωPBE-D3(BJ)": -3.5, "CCSD(T)": -4.0, "ωB97M-V in C-PCM": -3.7}}], "net_reaction": {"about": "That bond's reaction with the neutral reagent, between separate molecules in the continuum with no explicit water, each at 1 mol/L but for water, which is pure. Against eight measured equilibria, ωB97M-V's net reactions are 28 kJ/mol (109%) too favourable for the four in which HF replaces a borate's OH, and 6 (47%) off on average for the rest.", "smiles": "O + [SiH3][SiH]([SiH3])Cl >> Cl + O[SiH]([SiH3])[SiH3]", "free_energy_at_25_C_kJ_per_mol": {"ωB97M-V": 16.6, "PBE0-D3(BJ)": 21.3, "r²SCAN-D4": 15.0, "LC-ωPBE-D3(BJ)": 17.7, "CCSD(T)": 18.2, "ωB97M-V in C-PCM": 10.4}, "energy_without_thermal_terms_by_ωB97M-V_kJ_per_mol": 31.0}, "starts_in_the_search": 12403, "series": ["Si–Cl, with H or SiH₃ on the centre, in which what changes is the number of SiH₃ groups on the centre", "SiH(SiH₃)₂–Cl with each etchant"], "structures_ang": {"the separate cluster": ["Si 1.080 1.039 1.339", "Si -0.654 0.572 -0.172", "Si -0.408 -1.462 -1.318", "Cl -2.437 0.428 0.962", "H 0.789 2.298 2.071", "H 1.196 -0.079 2.308", "H 2.358 1.181 0.593", "H -0.867 1.701 -1.113", "H -1.585 -1.696 -2.194", "H 0.826 -1.417 -2.145", "H -0.299 -2.565 -0.330"], "the reactants' complex": ["Si 0.770 -3.443 -0.248", "Si -0.661 -1.671 -0.833", "Si -1.588 -0.509 0.984", "Cl -2.368 -2.552 -1.774", "O 0.342 3.040 1.966", "O 1.795 -0.364 0.088", "O -0.950 2.130 -1.951", "O 1.041 2.090 -0.319", "H 1.972 -3.450 -1.120", "H 0.054 -4.736 -0.404", "H 1.198 -3.304 1.167", "H -0.108 -0.797 -1.890", "H -2.428 -1.461 1.756", "H -2.450 0.596 0.486", "H -0.545 0.053 1.877", "H -0.054 3.925 1.912", "H 2.588 -0.582 -0.429", "H -0.337 2.484 2.383", "H 0.738 2.475 0.581", "H 2.051 -0.501 1.015", "H -0.856 1.430 -2.618", "H -1.795 1.939 -1.510", "H 1.354 1.134 -0.163", "H 0.238 2.077 -0.956"], "saddle 1": ["Si -1.973 0.573 -0.834", "Si -0.966 -1.540 -0.671", "Si 0.662 -2.651 0.600", "Cl -1.483 -0.736 2.087", "O 0.959 1.067 1.573", "O 1.571 0.406 -1.005", "O -0.030 -1.424 -2.307", "O 0.240 3.479 1.630", "H -3.353 0.472 -0.305", "H -2.054 0.906 -2.285", "H -1.231 1.655 -0.153", "H -1.998 -2.544 -1.049", "H 0.000 -3.602 1.522", "H 1.562 -1.740 1.340", "H 1.488 -3.435 -0.365", "H 0.165 0.485 1.789", "H 2.497 0.108 -1.009", "H 0.647 2.068 1.608", "H 1.581 1.242 -1.503", "H 1.243 0.861 0.631", "H 0.725 -0.788 -2.179", "H 0.313 -2.222 -2.754", "H 0.010 3.776 2.527", "H -0.576 3.583 1.111"], "the products' complex": ["Si 0.167 -2.299 0.232", "Si -1.200 -0.971 -1.151", "Si -3.155 -0.342 -0.004", "Cl -1.237 2.913 -0.313", "O 2.502 0.804 0.973", "O 0.176 1.549 1.831", "O 2.165 0.583 -1.598", "O -0.324 0.386 -1.666", "H 1.465 -2.605 -0.427", "H -0.533 -3.575 0.536", "H 0.440 -1.586 1.508", "H -1.557 -1.733 -2.377", "H -3.987 0.609 -0.784", "H -3.937 -1.589 0.218", "H -2.826 0.246 1.318", "H 2.374 0.644 -0.604", "H 3.189 1.449 1.219", "H 2.770 -0.035 1.389", "H 1.094 1.246 1.494", "H -0.332 0.753 2.081", "H 2.593 -0.221 -1.948", "H 1.118 0.472 -1.680", "H -0.632 1.270 -1.313", "H -0.335 2.033 1.065"]}, "run_times": ["search by a learned potential (OrbMol-v2) plus a model of solvation (24 atoms): 765 s on 32 vCPUs (AMD EPYC).", "convergence of saddles, with the descents to their ends, by B3LYP-D4 in C-PCM water, in PySCF (24 atoms): 554 s on 8 vCPUs (AMD EPYC).", "relaxation of the lowest candidates by B3LYP-D4 in C-PCM water, in PySCF, 3 runs (24 atoms): 97 to 383 s each on 8 vCPUs (AMD EPYC, Intel Xeon).", "vibrations by B3LYP-D4 in C-PCM water, in PySCF, 3 runs (24 atoms): 621 to 785 s each on 16 vCPUs (AMD EPYC, Intel Xeon).", "search by a learned potential (OrbMol-v2) plus a model of solvation, 3 runs (11 to 13 atoms): 17 to 310 s each on 16 vCPUs (AMD EPYC, Intel Xeon).", "relaxation of the lowest candidates by B3LYP-D4 in C-PCM water, in PySCF, 5 runs (2 to 13 atoms): 16 to 125 s each on 4 vCPUs (AMD EPYC, Intel Xeon).", "vibrations by B3LYP-D4 in C-PCM water, in PySCF, 5 runs (2 to 13 atoms): 7 to 206 s each on 4 vCPUs (AMD EPYC, Intel Xeon).", "search by a learned potential (OrbMol-v2) plus a model of solvation, 2 runs (2 to 3 atoms): 9 to 10 s each on 4 vCPUs (AMD EPYC).", "def2-TZVPD single points in PySCF, in four functionals in SMD water, and in ωB97M-V also in C-PCM and a vacuum, 8 runs (2 to 24 atoms): 9 to 607 s each on 4 vCPUs (AMD EPYC)."]}